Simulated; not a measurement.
{"formula": "NiAuF", "space_group": "Cmc2_1", "property": "orbital make-up of the electronic states", "method": {"name": "r²SCAN, with Löwdin's projections of the states", "program": "our DFT code", "known_error": "In our tests on 61 crystals, our DFT code and VASP agreed within 0.05 eV on a centre and 1 point on a share nine times in ten, but another choice of orbitals often changes a share by 10 to 60% of itself, and typically moves a centre by 0.1 eV, or by 0.3 for an early metal's d and 0.7 for a metal's p."}, "notes": ["Our DFT code projects the states on free atoms' orbitals, made orthogonal by Löwdin's method, and our own script averages over energy, so counts and shares are approximate.", "A shell's centre is the mean energy of the middle 80% of its filled states, over all its element's atoms, and its marks are the means around their 10% and 90% points. Its count includes its share of the bonds, so a formally empty shell has one too.", "What a shell has below the lowest energy that is counted, as in the 2s bands of N, O and F, is left out, so its count can be short.", "Energies are from the Fermi level, and states are counted down to −12 eV. A shell may have gaps between its marks, so its centre is a mean and needn't be a level. Weight in a distant band can pull a mark far out, and the centre too.", "Densities of states are of both spins, and are converged to about 5%, except beside narrow peaks and in dips. Those at the Fermi level are averaged over about 0.1 eV, so beside a steep edge they take in its tail.", "The rest of the states lies in shells that aren't named, such as most elements' outer s, or in no orbital, as between the atoms. Most metals' empty p shells aren't projected on, so their neighbours' counts and shares take in part of that weight.", "These states are calculated without spin–orbit coupling, which would split Au 5d.", "The remaining notes are on the crystal's structure and ground state.", "Without a U, r²SCAN can turn an insulating oxide or halide with moments into a metal.", "r²SCAN can give a metal moments that are too large, or that the real one lacks, and can choose the wrong order."], "structure": {"cell": {"a": 2.806, "b": 12.073, "c": 5.212}, "sites": [["Ni", "4a", 0, 0.1529, 0], ["Au", "4a", 0, 0.4777, 0.2005], ["F", "4a", 0, 0.2644, 0.7041]], "relaxed_in": "r²SCAN", "starting_structure": "a calculated one from the Alexandria database"}, "values": {"filled_shells": {"Ni 3d": {"electrons_per_atom": 8.4, "centre_eV": -2.75, "lower_mark_eV": -5.5, "upper_mark_eV": -1.6}, "Au 5d": {"electrons_per_atom": 9.7, "centre_eV": -4.28, "lower_mark_eV": -6.2, "upper_mark_eV": -2.4}, "F 2p": {"electrons_per_atom": 5.7, "centre_eV": -6.34, "lower_mark_eV": -7.7, "upper_mark_eV": -3.6}}, "states_at_the_fermi_level_per_eV_per_atom": 0.31, "mean_states_per_eV_per_atom_in_ranges_from_the_fermi_level": {"−1.5 to 0 eV": 0.24, "−0.3 to 0 eV": 0.29, "0 to 0.3 eV": 0.26, "0 to 1.5 eV": 0.41}, "shares_at_the_fermi_level_percent": {"Ni 3d": 57, "Au 5d": 7, "F 2p": 4, "the rest": 31}, "states_at_the_fermi_level_per_eV_per_atom_of_its_element": {"Ni 3d": 0.54, "Au 5d": 0.07, "F 2p": 0.039}}, "ground_state": {"method": "r²SCAN", "program": "our DFT code", "energy_above_hull_meV_per_atom": 277, "magnetic_order": "antiferromagnetic"}, "notes_on_the_results": {"notes": ["Within 1.5 eV of the Fermi level the density of states, per eV and atom and averaged over about 0.1 eV, is highest (1.06) at +0.75 eV. It stays above half of that from +0.58 to +0.88 eV. Within 1.5 eV of the Fermi level it is lowest (0.18) at −0.90 eV."]}, "run_times": {"this_property": ["Our DFT code, r²SCAN single point with density of states (6 atoms, 1,183 k-points, 7,488-point k-mesh for the density of states, spin-polarised): 4.2 min on 16 vCPUs (AMD EPYC)."]}}